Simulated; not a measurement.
{"formula": "Cs2Li2PaTe4", "space_group": "C2/m", "property": "effective masses", "method": {"name": "r²SCAN+rVV10 without spin–orbit coupling or phonons, as the bare bands' conductivity masses, averaged over each edge's carriers at 300 K", "program": "The DFT code and BoltzTraP2 26.3.1"}, "notes": ["A carrier's mass is the harmonic mean over directions.", "The distance to the next band is the least at one k-point, among the states within 0.1 eV of the edge.", "The masses are averaged over magnetic domains.", "The moments are held in their order, which a real crystal may have lost at 300 K. Another order, even of nearly the same energy, can halve or double a heavy mass.", "Values are capped at 50 mₑ. A heavier mass is only rough, and the interpolation's noise can make it far too light.", "In reality an actinide's 5f bands are much changed by spin–orbit coupling and by correlation, which are left out, so the figures for any edge that is made of them are only a rough guide.", "The remaining notes are on the crystal's structure and ground state.", "Few compounds of Pa have been made, so a missing competing phase is likelier than usual.", "A partly filled 5f shell has several states in r²SCAN, and a calculation can end in one that is up to 0.1 eV per atom above the lowest, with another gap and another ranking of the magnetic orders.", "With moments on an open 5f shell, the gap in r²SCAN+rVV10 was typically one to two thirds of HSE06's in our tests, both without spin–orbit coupling, which may narrow them.", "With spin–orbit coupling a gap in r²SCAN+rVV10 is usually too narrow, so it needn't be nearer the real one than the gap without.", "r²SCAN+rVV10 can choose the wrong magnetic order, or give one to a crystal that really has none."], "caution": "Some of these results are doubtful; see the notes after them.", "structure": {"cell": {"a": 16.82, "b": 4.624, "c": 8.732, "beta": 108.94}, "sites": [["Cs", "4i", 0.138, 0, 0.5644], ["Li", "4i", 0.3194, 0, 0.0144], ["Pa", "2a", 0, 0, 0], ["Te", "4i", 0.1924, 0, 0.1636], ["Te", "4i", 0.4841, 0, 0.2296]], "relaxed_in": "r²SCAN+rVV10", "starting_structure": "a calculated one from the Alexandria database"}, "values": {"electron_mass_mₑ": 7.7, "electron_masses_by_direction_mₑ": {"along b": 2.9, "at 3° from c": 21, "at 3° from the normal to the bc plane": "over 50"}, "electron_density_of_states_mass_mₑ": 10, "effective_density_of_conduction_states_at_300_K_per_cm3": 8.5e+20, "distance_to_the_next_conduction_band_of_its_spin_eV": 0.05, "hole_mass_mₑ": "over 50", "hole_masses_by_direction_mₑ": {"along b": "over 50", "normal to the bc plane": "over 50", "along c": "over 50"}, "hole_density_of_states_mass_mₑ": 22, "effective_density_of_valence_states_at_300_K_per_cm3": 2.6e+21, "distance_to_the_next_valence_band_of_its_spin_eV": 0.92}, "ground_state": {"method": "r²SCAN+rVV10", "program": "dft", "energy_above_hull_meV_per_atom": 0, "magnetic_order": "antiferromagnetic"}, "notes_on_the_results": {"notes": ["Electrons: 2.93 mₑ along b, 21.3 at 3° from c and 290 at 3° from the normal to the bc plane, with a harmonic mean of 7.67. Their density-of-states mass, with all bands and valleys, is 10.5 mₑ. At the edge's own wavevector, the next band of its spin lies 0.22 eV higher. Among the states within 0.1 eV of the edge, that vertical distance falls to about 0.05 eV.", "Holes: 420 mₑ along b, 1700 normal to the bc plane and 4300 along c, with a harmonic mean of 930. Their density-of-states mass, with all bands and valleys, is 21.8 mₑ. At the edge's own wavevector, the next band of its spin lies 1.18 eV lower. Among the states within 0.1 eV of the edge, that vertical distance falls to about 0.92 eV.", "HSE06 puts a band edge in another valley, so the masses may differ from these.", "The gap of these bands, 0.88 eV, is well under HSE06's, 2.13, so their edges may be other states than the real ones, or have other shapes.", "The magnetic cell is twice as large as the crystal's primitive cell. That folds the bands, so the next band can be the same one, brought from another wavevector.", "The remaining notes are on the crystal's structure and ground state.", "The ground state's moments on protactinium are the spins alone, without the orbital moments that spin–orbit coupling brings. The real moments on protactinium, and their order, may be quite different, or they may vanish."], "on_the_method": {"known_error": "We have no test on magnets or on bands as narrow as its electrons' and holes', whose masses depend strongly on the functional, and whose real carriers often hop as small polarons."}}, "run_times": {"this_property": ["r²SCAN+rVV10 single point with band energies, 6 runs (18 atoms, 64 k-points, spin-polarised): from 60 s (bands at 2 k-points) to 2.5 min (bands at 297 k-points) on 16 vCPUs, summing to 10 min.", "BoltzTraP2, band interpolation and Boltzmann transport (18 atoms, 10 bands, 374 irreducible k-points): 5 s on 4 vCPUs (AMD EPYC).", "Together these used 2.7 vCPU-hours."]}}